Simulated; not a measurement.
{"formula": "Mg3MnN4", "space_group": "Pmn2_1", "property": "relaxed structure and formation energy", "method": {"name": "r²SCAN", "program": "dft", "known_error": "On magnetic metals in our tests, it missed measured formation enthalpies by 0.08 eV per atom and volumes by 2% on average. Its competing phases and elements may have used any of our builds. Put on one zero, their energies agreed within 0.13 meV per atom in nine of ten, but about one magnetic run in fifty ended in another state."}, "notes": ["A learned potential took the relaxation's first steps, and DFT finished it. No distortion of lower symmetry was looked for, except any that an order of spins or orbitals brings, so the crystal may be unstable against one.", "The hull is built from a list of measured and predicted phases of these elements, in the same method. Most of those were relaxed by a learned potential and then loosely by DFT, which in a few left the potential's cell as it was.", "In our tests the cohesive energies of 22 transition metals missed by 0.4 eV per atom on average, and a compound carries its elements' errors in proportion.", "The states at the Fermi level are averaged over about 0.1 eV.", "A label such as Mg1 counts that element's sites, in the structure's order.", "The formation energy is relative to hcp Mg, antiferromagnetic δ-Mn (lower in r²SCAN than its usual form) and N₂ molecules.", "Our list of phases has no other structure of this formula, so none was compared.", "r²SCAN can give a metal moments that are too large, or that the real one lacks, and can choose the wrong order."], "caution": "Some of these results are doubtful; see the notes after them.", "structure": {"cell": {"a": 6.526, "b": 5.679, "c": 5.161}, "sites": [["Mg", "2a", 0, 0.1509, 0], ["Mg", "4b", 0.2468, 0.3283, 0.4987], ["Mn", "2a", 0, 0.825, 0.4902], ["N", "2a", 0, 0.1156, 0.593], ["N", "2a", 0, 0.8205, 0.1586], ["N", "4b", 0.2215, 0.6819, 0.5949]], "relaxed_in": "r²SCAN", "before_relaxation": {"source": "a calculated one from the Alexandria database", "space_group": "Pmn2_1", "cell": {"a": 6.587, "b": 5.723, "c": 5.218}, "sites": [["Mg", "2a", 0, 0.1518, 0], ["Mg", "4b", 0.2472, 0.3279, 0.4987], ["Mn", "2a", 0, 0.8253, 0.4911], ["N", "2a", 0, 0.1165, 0.5941], ["N", "2a", 0, 0.8211, 0.1593], ["N", "4b", 0.2217, 0.6815, 0.5958]]}}, "values": {"formation_energy_eV_per_atom": -0.676, "energy_above_hull_meV_per_atom": 137, "cohesive_energy_eV_per_atom": 4.12, "band_gap_eV": 0.0, "states_at_fermi_level_per_eV_per_atom": 0.35, "unenhanced_sommerfeld_coefficient_mJ_per_K2_per_mol_of_atoms": 0.83, "density_g_per_cm3": 3.19, "volume_Å3_per_atom": 11.95, "magnetic_order": "ferromagnetic", "kind_of_order_is_decided_in_this_method": true, "net_moment_μB_per_formula_unit": 1.0, "dimensions_of_bonding": 3, "is_polar": true, "nearest_neighbours_Å": {"Mn–N": 1.71, "Mg–N": 2.03}, "neighbours": {"Mg1": "4 N (1 at 2.05 and 3 at 2.11 Å) [MgN₄ tetrahedron, angles 106 to 119°]", "Mg2": "4 N at 2.03 to 2.10 Å [MgN₄ tetrahedron, angles 106 to 117°]", "Mn": "4 N (1 at 1.71, 1 at 1.73 and 2 at 1.74 Å) [MnN₄ tetrahedron]", "N1": "1 Mn at 1.73 Å and 3 Mg (2 at 2.07 and 1 at 2.11 Å)", "N2": "1 Mn at 1.71 Å and 3 Mg (2 at 2.03 and 1 at 2.05 Å)", "N3": "1 Mn at 1.74 Å and 3 Mg (1 at 2.08, 1 at 2.10 and 1 at 2.11 Å)"}, "shortest_distances_of_other_pairs_Å": {"Mg–Mn": 3.13, "Mg–Mg": 3.18}, "lowest_mixture_of_other_formulas": [{"formula": "MgMnN2", "space_group": "R-3m", "share_of_atoms": 0.5, "formation_energy_eV_per_atom": -0.854, "structure_is_from": "the Materials Project"}, {"formula": "Mg3N2", "space_group": "Ia-3", "share_of_atoms": 0.417, "formation_energy_eV_per_atom": -0.922, "structure_is_from": "the Materials Project"}, {"formula": "N2", "space_group": "Pa-3", "share_of_atoms": 0.083, "formation_energy_eV_per_atom": -0.016, "structure_is_from": "the Materials Project"}], "energy_above_that_mixture_meV_per_atom": 137}, "notes_on_the_results": {"notes": ["Through its 4 N, each Mg shares corners with 8 Mg (Mg–N–Mg 99 to 109°) and 4 Mn. Through its 4 N, Mn shares corners with 12 Mg.", "Without a U, r²SCAN may turn an insulating nitride with moments into a metal: in our tests HSE06 opened a gap of over 0.3 eV in 12 of 40 such metals."]}, "run_times": {"relaxation_and_ground_state": ["The learned potential PET-OMat, first guess at the structure, which DFT may not use (16 atoms): 8 s on 4 vCPUs (AMD EPYC).", "r²SCAN single point, 2 runs (16 atoms): 18 s (48 k-points, spin-polarised) and 19 s (240 k-points, light settings) on 4 vCPUs (AMD EPYC).", "r²SCAN single point, 26 runs (spin-polarised): from 11 s (16 atoms, 240 k-points, light settings) to 1.9 min (64 atoms, 128 k-points) on 16 vCPUs, summing to 13 min.", "r²SCAN relaxation, 3 runs (spin-polarised, 5 steps): from 21 s (16 atoms, 200 k-points) to 3.5 min (64 atoms, 60 k-points) on 16 vCPUs (AMD EPYC), summing to 4.5 min.", "r²SCAN single point with band energies, 2 runs (16 atoms, 512 k-points, spin-polarised): 31 s (bands at 26 k-points) and 47 s (bands at 210 k-points) on 16 vCPUs (AMD EPYC).", "Together these used 5.0 vCPU-hours."]}}